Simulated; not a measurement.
{"material": "amorphous Si₂₃Ge₁₃Te₃₅Se₂₉", "family": "infrared chalcogenide glasses", "design": {"base": "Te", "second": "Se", "second_percent": 29, "third": "Si", "third_percent": 23, "fourth": "Ge", "fourth_percent": 13}, "nominal_atomic_percent": {"Ge": 13.0, "Se": 29.0, "Si": 23.0, "Te": 35.0}, "method": "One cell of this glass, which learned potentials quenched from the melt and DFT then relaxed. One cell's values scatter about the glass's. The melts were cooled under a load, which was chosen to bring six trial glasses near their measured densities. So fast a quench leaves more disorder than a real glass has, and the composition may really crystallise or unmix. VASP then calculated the cells in r²SCAN+rVV10 at one k-point, without spin. A cell counts as relaxed if no force is over 0.15 eV/Å. A learned potential proposes how the ions follow a strain or a field, and directions in which it slides are pinned. That can leave one cell's modulus a fifth too high. The moduli are Voigt's averages, an upper bound. Neighbours are counted within 0.4 Å of the sum of their covalent radii but not across four-membered rings, and their means are over the atoms. The mean bond length averages each kind of bond's median. The formation energy is from the elements' crystals and molecules, whose runs had their own cutoff and k-meshes, with no correction. The electrons' responses are plain r²SCAN's. The spectrum is of independent electrons on a finer mesh, with the empty bands raised by HSE06's shift. Tauc's line is fitted where α is 100,000 to 400,000 per cm. The index is at 1550 nm, from that spectrum alone. The index leaves out the defects' absorption, below the Tauc gap or under 0.25 eV in r²SCAN. A nearly gapless cell's index can be a fifth from the others'.", "check_against_measurements": {"summary": "Against measurements on chalcogenide films and glasses, this method's mean error, and its root-mean-square error in a change, were: density 3% low and 4% (32 cases, and 1 with no value); Young's modulus 14% low and 20% (32 cases); index 7% high and 11% (18 cases); dielectric constant κ 4% high and 24% (8 cases, and 2 with no value); Tauc gap 22% low and 29% (27 cases). Over amorphous materials of all sorts, they were 1% high and 2% for 50 bond lengths, and 1% high and 13% for 53 coordination numbers. Between like materials the Tauc gap did no better than predicting no change. There were too few cases to judge dielectric constant κ. No formation energy or thermal conductivity was compared.", "properties": {"density": {"bar": "met", "least_change_taken_as_resolved": "10%"}, "Young's modulus": {"bar": "missed, with an error in a change of 20%, against a bar of 13% and 44% for predicting no change", "least_change_taken_as_resolved": "22%"}, "refractive index": {"bar": "missed, with an error in a change of 11%, against a bar of 3.5% and 22% for predicting no change", "least_change_taken_as_resolved": "13%"}, "mean bond length": {"bar": "missed, with an error in a change of 2.7% among films, against a bar of 2% and 22% for predicting no change", "least_change_taken_as_resolved": "4%"}, "mean coordination number": {"bar": "missed, with an error in a change of 13% (15% among films), against a bar of 10% and 69% for predicting no change", "least_change_taken_as_resolved": "17%"}}, "failed": {"Tauc gap, between like materials": "an error in a change of 29%, against a bar of 9% and 24% for predicting no change"}}, "atoms_in_the_cell": {"Ge": 13, "Se": 29, "Si": 23, "Te": 35}, "density_g_per_cm3": 4.19, "youngs_modulus_gpa": 15.896, "mean_coordination": 2.7, "mean_bond_length_angstrom": 2.472, "formation_energy_ev_per_atom": -0.155, "static_dielectric_constant": 10.057, "refractive_index": 2.758, "tauc_gap_ev": 1.182, "bulk_modulus_gpa": 13.451, "shear_modulus_gpa": 6.099, "electronic_dielectric_constant": 7.145, "hse06_gap_between_levels_at_gamma_ev": 1.363, "failures": [], "structure_from_the_learned_potential": {"cubic_cell_side_angstrom": 14.923, "positions_angstrom": {"Ge": [[5.406, 8.692, 13.267], [14.112, 4.376, 9.709], [5.53, 2.343, 14.335], [0.373, 12.56, 2.245], [9.713, 12.348, 6.299], [13.13, 13.533, 14.193], [2.828, 9.493, 2.394], [2.908, 8.548, 13.062], [7.715, 14.186, 3.739], [4.144, 0.552, 2.56], [3.897, 5.807, 1.132], [2.486, 2.792, 11.871], [6.461, 1.767, 11.693]], "Se": [[8.727, 1.017, 14.626], [7.656, 12.137, 4.864], [11.548, 11.271, 2.701], [4.67, 9.697, 9.284], [0.444, 2.678, 13.137], [13.111, 2.755, 3.977], [11.93, 3.068, 14.081], [5.989, 9.281, 5.919], [4.608, 13.081, 9.374], [2.353, 8.485, 6.573], [0.614, 5.172, 6.077], [9.455, 8.899, 13.47], [2.035, 10.55, 12.132], [11.063, 0.085, 12.14], [12.69, 9.642, 11.492], [9.232, 11.022, 10.676], [11.948, 6.617, 14.889], [10.282, 4.591, 2.282], [9.484, 12.35, 14.312], [10.595, 1.473, 6.463], [3.718, 12.106, 5.816], [14.377, 1.742, 7.087], [3.352, 0.55, 11.589], [9.573, 8.287, 2.456], [2.585, 0.408, 7.69], [4.764, 6.322, 8.12], [11.884, 5.148, 6.603], [2.161, 0.181, 3.851], [10.406, 7.375, 10.078]], "Si": [[2.958, 13.077, 7.759], [10.661, 4.743, 0.036], [10.949, 3.384, 7.711], [1.131, 11.757, 13.837], [5.336, 2.34, 3.647], [5.744, 7.833, 4.175], [1.021, 1.854, 0.275], [10.221, 1.912, 13.168], [9.092, 14.239, 13.124], [4.587, 7.521, 10.063], [12.696, 7.681, 10.311], [13.865, 5.578, 7.613], [8.5, 10.877, 12.846], [14.914, 3.066, 5.329], [11.123, 9.332, 3.831], [12.699, 1.181, 5.614], [11.173, 6.711, 2.139], [1.919, 10.707, 6.09], [11.047, 12.883, 4.283], [4.454, 8.473, 7.398], [10.437, 9.226, 11.413], [4.081, 0.394, 9.401], [1.874, 2.456, 4.079]], "Te": [[5.755, 2.189, 9.093], [6.23, 7.48, 0.543], [12.941, 7.534, 3.69], [3.462, 6.92, 3.66], [0.54, 10.226, 4.022], [2.741, 12.083, 0.829], [10.107, 14.743, 2.851], [12.145, 2.665, 9.831], [1.393, 3.784, 1.918], [0.845, 11.769, 8.104], [1.809, 7.806, 0.372], [3.824, 3.469, 5.29], [13.766, 5.924, 11.756], [8.537, 4.228, 7.992], [1.686, 3.586, 9.513], [3.323, 0.72, 0.06], [6.616, 7.226, 11.503], [6.203, 3.779, 1.797], [14.067, 10.991, 0.283], [5.874, 13.656, 1.937], [7.414, 14.165, 11.302], [8.394, 4.946, 13.815], [6.217, 9.589, 2.356], [6.0, 11.19, 13.068], [8.647, 6.713, 6.805], [6.887, 1.23, 5.249], [0.29, 13.65, 12.473], [13.983, 8.019, 8.167], [13.305, 13.734, 5.101], [7.226, 5.827, 4.55], [8.915, 3.402, 11.548], [14.143, 0.373, 1.176], [10.517, 9.765, 6.207], [4.233, 4.316, 13.055], [2.396, 6.915, 11.127]]}}, "structure_relaxed_by_dft": {"cubic_cell_side_angstrom": 14.9, "positions_angstrom": {"Ge": [[5.347, 8.653, 13.25], [14.006, 4.28, 9.735], [5.389, 2.069, 14.117], [0.51, 12.459, 2.174], [9.613, 12.485, 6.244], [12.921, 13.36, 14.381], [2.813, 9.381, 2.277], [2.832, 8.508, 12.996], [7.648, 14.071, 3.588], [4.033, 0.424, 2.492], [3.799, 5.712, 1.07], [2.332, 2.646, 11.847], [7.038, 2.009, 11.785]], "Se": [[8.764, 1.23, 14.467], [7.673, 12.029, 4.725], [11.603, 11.328, 2.759], [4.652, 9.585, 9.312], [0.287, 2.538, 13.108], [13.147, 2.889, 3.944], [12.061, 3.074, 14.644], [5.95, 9.204, 5.892], [4.704, 13.089, 9.315], [2.337, 8.518, 6.519], [0.673, 5.199, 6.132], [9.447, 8.96, 13.521], [1.706, 10.34, 11.98], [11.356, 0.159, 12.363], [12.719, 9.568, 11.604], [9.302, 11.103, 10.74], [11.962, 6.743, 0.235], [10.212, 4.73, 2.515], [9.403, 12.466, 14.369], [10.484, 1.654, 6.228], [3.805, 12.121, 5.734], [14.33, 1.776, 7.057], [3.049, 0.376, 11.479], [9.523, 8.394, 2.755], [2.803, 0.509, 7.589], [4.748, 6.251, 8.065], [11.871, 5.271, 6.641], [2.043, 0.172, 3.861], [10.368, 7.472, 10.056]], "Si": [[3.094, 13.151, 7.671], [10.711, 4.841, 0.291], [10.834, 3.469, 7.588], [0.959, 11.594, 13.72], [5.31, 2.208, 3.442], [5.578, 7.8, 4.131], [0.907, 1.744, 0.267], [10.537, 2.084, 13.295], [9.24, 14.35, 13.103], [4.566, 7.396, 10.046], [12.653, 7.638, 10.377], [13.879, 5.543, 7.662], [8.513, 10.94, 12.889], [0.043, 3.118, 5.327], [11.16, 9.466, 3.998], [12.654, 1.307, 5.545], [11.125, 6.828, 2.383], [1.983, 10.76, 6.034], [11.0, 12.964, 4.279], [4.426, 8.418, 7.384], [10.45, 9.262, 11.473], [4.129, 0.417, 9.456], [1.874, 2.456, 4.023]], "Te": [[5.743, 2.288, 9.335], [6.177, 7.418, 0.547], [12.938, 7.626, 3.896], [3.293, 6.867, 3.61], [0.588, 10.237, 3.989], [2.78, 11.849, 0.559], [10.046, 14.751, 2.756], [12.028, 2.486, 9.624], [1.34, 3.724, 1.834], [0.928, 11.9, 8.015], [1.748, 7.637, 0.298], [3.9, 3.48, 5.082], [13.589, 5.781, 11.811], [8.493, 4.429, 7.979], [1.603, 3.536, 9.508], [3.163, 0.536, 0.008], [6.565, 7.1, 11.543], [6.276, 3.458, 1.485], [14.03, 10.808, 0.383], [5.814, 13.559, 1.78], [7.65, 14.366, 11.191], [8.564, 4.956, 13.866], [6.079, 9.548, 2.316], [6.004, 11.158, 13.141], [8.736, 6.598, 6.282], [6.719, 1.057, 5.144], [14.836, 13.484, 12.478], [14.068, 7.962, 8.314], [13.248, 13.83, 5.087], [7.024, 5.75, 4.266], [9.776, 3.803, 11.566], [14.03, 0.289, 1.249], [10.622, 9.992, 6.369], [4.1, 4.155, 13.029], [2.376, 6.779, 11.106]]}}, "run_times": ["melt and quench on a learned NEP in LAMMPS, and an anneal on PET-MAD-S 1.6, 6 runs (100 atoms): 797 to 1,215 s each on 4 vCPUs (AMD EPYC).", "r²SCAN+rVV10 relaxation in VASP, 6 runs (100 atoms): 870 to 2,204 s each on 16 vCPUs (AMD EPYC, Intel Xeon).", "r²SCAN response to a field in VASP, 4 runs (100 atoms): 2,402 to 5,089 s each on 16 vCPUs (AMD EPYC).", "r²SCAN+rVV10 force constants in VASP, 4 runs (100 atoms): 480 to 1,154 s each on 16 vCPUs (AMD EPYC, Intel Xeon).", "r²SCAN+rVV10 elastic constants in VASP, 6 runs (100 atoms): 1,187 to 2,347 s each on 16 vCPUs (AMD EPYC, Intel Xeon).", "HSE06 levels in VASP, 4 runs (100 atoms): 155 to 208 s each on 16 vCPUs (AMD EPYC, Intel Xeon).", "r²SCAN optical spectrum in VASP, 4 runs (100 atoms): 649 to 1,005 s each on 16 vCPUs (AMD EPYC)."]}